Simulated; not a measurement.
{"formula": "InCrTe2", "space_group": "R-3m", "property": "orbital make-up of the electronic states", "method": {"name": "r²SCAN+rVV10, with Löwdin's projections of the states", "program": "our DFT code", "known_error": "In our tests on 61 crystals, our DFT code and VASP agreed within 0.05 eV on a centre and 1 point on a share nine times in ten, but another choice of orbitals often changes a share by 10 to 60% of itself, and typically moves a centre by 0.1 eV, or by 0.3 for an early metal's d and 0.7 for a metal's p."}, "notes": ["Our DFT code projects the states on free atoms' orbitals, made orthogonal by Löwdin's method, and our own script averages over energy, so counts and shares are approximate.", "A shell's centre is the mean energy of the middle 80% of its filled states, over all its element's atoms, and its marks are the means around their 10% and 90% points. Its count includes its share of the bonds, so a formally empty shell has one too.", "Energies are from the Fermi level, and states are counted down to −17 eV. A shell may have gaps between its marks, so its centre is a mean and needn't be a level. Weight in a distant band can pull a mark far out, and the centre too.", "Densities of states are of both spins, and are converged to about 5%, except beside narrow peaks and in dips. Those at the Fermi level are averaged over about 0.1 eV, so beside a steep edge they take in its tail.", "The rest of the states lies in shells that aren't named, such as most elements' outer s, or in no orbital, as between the atoms. Most metals' empty p shells aren't projected on, so their neighbours' counts and shares take in part of that weight.", "These states are calculated without spin–orbit coupling, which would split In 5p and Te 5p.", "The remaining notes are on the crystal's structure and ground state.", "r²SCAN+rVV10 can give a metal moments that are too large, or that the real one lacks, and can choose the wrong order.", "r²SCAN puts the magnetic metals Cr, Fe and Co too low in energy beside many of their compounds, so this crystal's energy above the hull may be too high."], "caution": "The crystal's structure or ground state is in some doubt; see the notes after the results.", "structure": {"cell": {"a": 4.179, "c": 21.188}, "sites": [["In", "3a", 0, 0, 0], ["Cr", "3b", 0, 0, 0.5], ["Te", "6c", 0, 0, 0.2364]], "relaxed_in": "r²SCAN+rVV10", "starting_structure": "a calculated one from the Alexandria database"}, "values": {"filled_shells": {"In 5s": {"electrons_per_atom": 1.6, "centre_eV": -4.43, "lower_mark_eV": -7.7, "upper_mark_eV": -1.0}, "In 5p": {"electrons_per_atom": 1.4, "centre_eV": null, "lower_mark_eV": null, "upper_mark_eV": -1.9}, "Cr 3d": {"electrons_per_atom": 4.8, "centre_eV": -2.51, "lower_mark_eV": -4.3, "upper_mark_eV": -1.4}, "Te 5s": {"electrons_per_atom": 1.7, "centre_eV": -11.9, "lower_mark_eV": -12.7, "upper_mark_eV": -8.9}, "Te 5p": {"electrons_per_atom": 4.5, "centre_eV": -3.53, "lower_mark_eV": -5.9, "upper_mark_eV": -1.5}}, "states_at_the_fermi_level_per_eV_per_atom": 0.61, "mean_states_per_eV_per_atom_in_ranges_from_the_fermi_level": {"−1.5 to 0 eV": 0.32, "−0.3 to 0 eV": 0.22, "0 to 0.3 eV": 0.63, "0 to 1.5 eV": 0.37}, "shares_at_the_fermi_level_percent": {"Cr 3d": 44, "Te 5p": 28, "In 5p": 12, "Te 5s": 8, "In 5s": 5, "the rest": 4}, "states_at_the_fermi_level_per_eV_per_atom_of_its_element": {"In 5s": 0.11, "In 5p": 0.31, "Cr 3d": 1.08, "Te 5s": 0.093, "Te 5p": 0.34}}, "ground_state": {"method": "r²SCAN+rVV10", "program": "our DFT code", "energy_above_hull_meV_per_atom": 52, "magnetic_order": "antiferromagnetic"}, "notes_on_the_results": {"notes": ["Part of In 5p lies far down, among the s bands, which pull its lower mark down to −12.1 eV, and can pull its centre too, which comes out at −5.63 eV, so neither is given as a value.", "Within 1.5 eV of the Fermi level the density of states, per eV and atom and averaged over about 0.1 eV, is highest (0.73) at +0.05 eV. It stays above half of that from −0.08 to +0.72 eV. Within 1.5 eV of the Fermi level it is lowest (0.064) at +1.10 eV.", "The remaining notes are on the crystal's structure and ground state.", "Against the structure on which the magnetic orders were first compared, the lowest one's relaxation strains the crystal by up to 3.4% and shifts atoms by up to 0.05 Å."]}, "run_times": {"this_property": ["Our DFT code, r²SCAN+rVV10 single point with density of states (8 atoms, 10×10×10 k-mesh, 18×18×18 k-mesh for the density of states, spin-polarised): 57 s on 16 vCPUs (Intel Xeon)."]}}